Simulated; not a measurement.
{"formula": "CaVOSe2", "space_group": "C2/m", "property": "magnetic moments under pressure", "method": {"name": "r²SCAN, from cells of slightly less and more volume with the shape and atoms relaxed, at 0 K", "program": "dft", "known_error": "In our tests of r²SCAN on three strongly magnetic metals, the net moment's fall with pressure was within 12% of the measured one in two of them, but three times too small in YFe₂, and in 29 crystals whose d ln m/d ln V was 1 or more, another meta-GGA found no magnetic order in half, and typically differed by a factor of two in the rest."}, "notes": ["The remaining notes are on the crystal's structure and ground state.", "Without a U, r²SCAN can turn an insulating sulfide or selenide with moments into a metal, as r²SCAN did GaV₄S₈ in our tests, though most such metals had no gap in HSE06 either.", "r²SCAN can give a metal moments that are too large, or that the real one lacks, and can choose the wrong order."], "caution": "Some of these results are doubtful; see the notes after them.", "structure": {"cell": {"a": 11.48, "b": 3.693, "c": 8.596, "beta": 92.7}, "sites": [["Ca", "4i", 0.2252, 0, 0.3217], ["V", "2a", 0, 0, 0], ["V", "2d", 0, 0.5, 0.5], ["O", "4i", 0.3496, 0, 0.5509], ["Se", "4i", 0.0548, 0, 0.7075], ["Se", "4i", 0.3576, 0, 0.9465]], "relaxed_in": "r²SCAN", "starting_structure": "a calculated one, made by putting other elements into a structure from the Materials Project or the Crystallography Open Database and relaxing it with the learned potential PET-OMat"}, "values": {"log_moment_slope_with_log_volume": null, "hydrostatic_bulk_modulus_GPa": null}, "ground_state": {"method": "r²SCAN", "program": "dft", "energy_above_hull_meV_per_atom": 98, "magnetic_order": "ferrimagnetic", "kind_of_order_is_decided_in_this_method": false}, "notes_on_the_results": {"notes": ["Under pressure the cell's shape doesn't follow smoothly, so the numbers that follow may be far off, and don't count as results. With 2% less and more volume (steps of 0.02 in ln V), and the shape and atoms relaxed, in the same magnetic order, the pressure changes by +1.57 and −1.50 GPa, which is a bulk modulus of 76.7 GPa. Each 1% of volume changes a by 0.31%, b by 0.30% and c by 0.41%, and the angles too. The integral of the spin density's size, which is 0.33 μB per atom, changes by −1.66% when squeezed and by −1.14% when stretched. Those make no single slope, as where the spin state changes. The squeezed side alone gives a d ln m/d ln V of 0.83 and the stretched side −0.57, and neither counts as a result.", "Its elastic constants didn't settle whether the structure is mechanically stable, and these results are for it with its symmetry kept."]}, "run_times": {"this_property": ["r²SCAN relaxation in a fixed cell, 9 runs (10 atoms, 588 k-points, spin-polarised): from 66 s (3 steps) to 1.7 min (5 steps) on 16 vCPUs (AMD EPYC), summing to 13 min."]}}